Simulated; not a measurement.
{"material": "ZrCuSi", "space_group": "Pnma (62)", "method": "Plane-wave PAW DFT in our DFT code, on a perfect, fully ordered crystal, which may really be disordered, or stable only at another pressure or temperature. The main method, r²SCAN, relaxed it at 0 K within its space group, and searched its primitive cell for a lower electronic or magnetic state. Its Fermi surface is in r²SCAN, PBEsol, LAK (the meta-GGA of Lebeda, Aschebrock and Kümmel), HSE06 and r²SCAN with spin–orbit coupling, all from that structure and any moments, with no further search. Spin–orbit coupling is left out unless it's named. The interpolated bands were cut into sheets at a row of energies, for a thermal mean at 295 K, and Chambers's formula was summed over the electrons' semiclassical orbits on them, without magnetic breakdown. Except in any section on phonons, the scattering isn't calculated. Every state is assumed to have either the same mean free path λ or the same relaxation time, whose size then cancels from the weak-field Hall coefficient. In r²SCAN with spin–orbit coupling the sheets are the program's coarser ones, since the run with the usual ones failed. The Hall tensors for assumed scattering in r²SCAN with spin–orbit coupling, at 295 K, and any bands' parts of them, come instead from further runs, in which our own code summed the weak-field limit of Chambers's formula over the sheets' triangles, with no orbits. Those sheets were cut at the usual accuracy, though in r²SCAN with spin–orbit coupling without the program's optional refinement.", "definitions": "The Hall tensor R is that of E = (R B) × J, and is negative for electrons. Its mean is a third of its trace. The Hall density is 1/|eR|, from that mean, and counts the carriers only for a single round pocket. ρλ is the resistivity times an equal path, and its mean is that of the mean conductivity. The Hall mobility is the size of the mean R over the mean resistivity, so in an anisotropic metal it mixes directions. It's left out where the anisotropy is extreme, or puts it above the mobility for every choice of axes. The ballistic conductance is per area of the named plane. x lies along a, y in the plane of a and b, and z at right angles to both.", "tests": "Our tests, as shares of a Hall tensor's largest component (or of 0.5e-10 m³/C, if that is more), for assumed scattering: in the main method, finer meshes and sheets moved about 4,000 metals' tensors at 0 K by a median 0.3%, about one in 100 by over 10%, and the worst by 56%. Our own sum over the triangles stands in for the orbits where the usual sheets failed, where ρλ differs over tenfold between directions, or where the tensors at 0 and 295 K lie very far apart. In PBEsol, VASP with BoltzTraP2 repeated 131 cells of up to 8 atoms within a median 2.5% for equal paths and 5% for equal times, though a tenth were over about 20% off, and the worst 73%. The finer settings moved the mean transverse magnetoresistance at 100 T nm by a median 0.3% of itself and up to 20%, where it's over 0.001%. HSE06's k-mesh is twice as coarse as the others', and neither it nor the phonons' meshes were tested.", "lab_check": "Our Hall coefficients missed their lab check, which was fixed beforehand for equal paths. In 15 nonmagnetic compounds at room temperature, two of them silicides and none an aluminide, the main method's differed from the measured ones by a median 59%, with one sign wrong, and 5 of 14 elements' signs were wrong too. For equal times the compounds' differed by 57%, with no sign wrong. With the phonons' own scattering they differed by 39%, with no sign wrong, in the 14 that gave a value. Most of the measurements are of films or were read off figures, and three doubtful ones were left out. Other studies of three of our worst misses, which we looked for only afterwards, differ from those used by up to tenfold and lie nearer to ours, so these figures may overstate our errors up to twofold.", "series": ["Crystals in Pnma with 4 Cu, 4 Si and 4 X in the primitive cell: Hall coefficients", "Crystals in Pnma with 4 Si, 4 Zr and 4 X in the primitive cell: Hall coefficients", "Crystals in Pnma with 4 Cu, 4 Zr and 4 X in the primitive cell: Hall coefficients"], "doubts": ["Some of these results are doubtful; see the notes after them."], "with_the_phonons'_scattering": "Its phonons weren't calculated, so its stability is unchecked too.", "Hall_coefficient_at_295_K_for_assumed_scattering_1e-10_m3_C": {"r²SCAN": {"equal_mean_free_paths": {"field along a": 3.46, "field along b": 3.9, "field along c": 1.17, "mean": 2.84}, "equal_relaxation_times": {"field along a": 3.65, "field along b": 4.21, "field along c": 2.7, "mean": 3.52}}, "PBEsol": {"equal_mean_free_paths": {"field along a": 3.77, "field along b": 4.05, "field along c": 1.1, "mean": 2.97}, "equal_relaxation_times": {"field along a": 3.43, "field along b": 4.58, "field along c": 2.91, "mean": 3.64}}, "LAK": {"equal_mean_free_paths": {"field along a": 3.42, "field along b": 4.09, "field along c": 1.25, "mean": 2.92}, "equal_relaxation_times": {"field along a": 3.96, "field along b": 4.24, "field along c": 2.76, "mean": 3.65}}, "HSE06": {"equal_mean_free_paths": {"field along a": 3.16, "field along b": 4.44, "field along c": 1.22, "mean": 2.94}, "equal_relaxation_times": {"field along a": 4.32, "field along b": 4.5, "field along c": 3.11, "mean": 3.98}}, "r²SCAN with spin–orbit coupling": {"equal_mean_free_paths": {"field along a": 3.83, "field along b": 3.9, "field along c": 1.07, "mean": 2.94}, "equal_relaxation_times": {"field along a": 4.22, "field along b": 4.25, "field along c": 2.62, "mean": 3.7}}}, "its_mean_for_equal_paths": {"sign": "All 5 methods with a value have it positive, though they share that assumption.", "range_across_methods_1e-10_m3_C": 0.13, "as_percent_of_their_mean_size": 4.4}, "from_that_mean": {"r²SCAN": {"sign": "as of holes", "Hall_density_1e22_per_cm3": 2.2, "Hall_density_per_atom": 0.339, "Hall_mobility_for_each_nm_of_path_cm2_V_s": 1.46}, "PBEsol": {"sign": "as of holes", "Hall_density_1e22_per_cm3": 2.1, "Hall_density_per_atom": 0.324, "Hall_mobility_for_each_nm_of_path_cm2_V_s": 1.54}, "LAK": {"sign": "as of holes", "Hall_density_1e22_per_cm3": 2.14, "Hall_density_per_atom": 0.33, "Hall_mobility_for_each_nm_of_path_cm2_V_s": 1.49}, "HSE06": {"sign": "as of holes", "Hall_density_1e22_per_cm3": 2.12, "Hall_density_per_atom": 0.327, "Hall_mobility_for_each_nm_of_path_cm2_V_s": 1.48}, "r²SCAN with spin–orbit coupling": {"sign": "as of holes", "Hall_density_1e22_per_cm3": 2.13, "Hall_density_per_atom": 0.328, "Hall_mobility_for_each_nm_of_path_cm2_V_s": 1.5}}, "by_band_in_r²SCAN_for_equal_paths": {"about": "The bands near the Fermi level, upwards in energy, but for those with next to no part. Two that a screw axis sticks together on a face of the zone count as one.", "bands": [{"percent_of_the_conductivity": 54.2, "part_of_the_mean_Hall_coefficient_1e-10_m3_C": 5.64}, {"percent_of_the_conductivity": 45.8, "part_of_the_mean_Hall_coefficient_1e-10_m3_C": -2.8}]}, "magnetoresistance": {"about": "The rise of the resistivity in a field, in % and to no finer than 0.001, for equal paths. It depends only on the field times the path. A mean is over fields and currents along x, y and z. These values have no lab check.", "transverse_mean": {"r²SCAN": {"100 T nm": 1.5, "1000 T nm": 44.0}, "PBEsol": {"100 T nm": 1.6, "1000 T nm": 44.0}, "LAK": {"100 T nm": 1.5, "1000 T nm": 44.0}, "HSE06": {"100 T nm": 1.5, "1000 T nm": 44.0}, "r²SCAN with spin–orbit coupling": {"100 T nm": 2.3, "1000 T nm": 52.0}}, "longitudinal_mean": {"r²SCAN": {"100 T nm": 1.0, "1000 T nm": 26.0}, "PBEsol": {"100 T nm": 1.0, "1000 T nm": 26.0}, "LAK": {"100 T nm": 1.0, "1000 T nm": 27.0}, "HSE06": {"100 T nm": 1.0, "1000 T nm": 28.0}, "r²SCAN with spin–orbit coupling": {"100 T nm": 0.96, "1000 T nm": 21.0}}, "in_r²SCAN_at_100_T_nm": {"field along x": {"current along x": 0.57, "current along y": 1.6, "current along z": 1.8}, "field along y": {"current along x": 0.69, "current along y": 1.2, "current along z": 1.7}, "field along z": {"current along x": 1.1, "current along y": 2.2, "current along z": 1.2}}}, "Fermi_surface": {"r²SCAN": {"rho_lambda_1e-16_ohm_m2": {"along a": 13.9, "along b": 24.0, "along c": 24.5, "mean": 19.4}, "mean_speed_1e5_m_s": 3.92, "ballistic_conductance_1e15_S_m2": {"(001)": 0.323, "(100)": 0.471, "(010)": 0.344, "(110)": 0.37, "(101)": 0.431, "(011)": 0.345, "(111)": 0.368}}, "PBEsol": {"rho_lambda_1e-16_ohm_m2": {"along a": 13.7, "along b": 24.7, "along c": 24.2, "mean": 19.3}, "mean_speed_1e5_m_s": 3.59, "ballistic_conductance_1e15_S_m2": {"(001)": 0.327, "(100)": 0.478, "(010)": 0.339, "(110)": 0.369, "(101)": 0.435, "(011)": 0.343, "(111)": 0.368}}, "LAK": {"rho_lambda_1e-16_ohm_m2": {"along a": 13.9, "along b": 24.0, "along c": 24.9, "mean": 19.5}, "mean_speed_1e5_m_s": 4.03, "ballistic_conductance_1e15_S_m2": {"(001)": 0.319, "(100)": 0.468, "(010)": 0.343, "(110)": 0.368, "(101)": 0.428, "(011)": 0.344, "(111)": 0.367}}, "HSE06": {"rho_lambda_1e-16_ohm_m2": {"along a": 14.4, "along b": 23.9, "along c": 25.3, "mean": 19.9}, "mean_speed_1e5_m_s": 4.82, "ballistic_conductance_1e15_S_m2": {"(001)": 0.315, "(100)": 0.456, "(010)": 0.342, "(110)": 0.363, "(101)": 0.419, "(011)": 0.341, "(111)": 0.362}}, "r²SCAN with spin–orbit coupling": {"rho_lambda_1e-16_ohm_m2": {"along a": 14.0, "along b": 24.0, "along c": 24.7, "mean": 19.5}, "mean_speed_1e5_m_s": 3.89, "ballistic_conductance_1e15_S_m2": {"(001)": 0.319, "(100)": 0.468, "(010)": 0.342, "(110)": 0.369, "(101)": 0.428, "(011)": 0.343, "(111)": 0.368}}}, "at_0_K": {"Hall_coefficient_1e-10_m3_C": {"r²SCAN": {"equal_mean_free_paths": {"field along a": 3.41, "field along b": 3.86, "field along c": 1.19, "mean": 2.82}, "equal_relaxation_times": {"field along a": 3.81, "field along b": 4.25, "field along c": 2.73, "mean": 3.6}}}, "largest_change_of_a_component_with_finer_meshes_and_sheets_in_r²SCAN": {"equal_mean_free_paths": {"1e-10_m3_C": 0.01, "percent_of_the_largest_component": 0.3}, "equal_relaxation_times": {"1e-10_m3_C": 0.016, "percent_of_the_largest_component": 0.4}}}, "copper_calculated_likewise": {"Hall_coefficient_at_295_K_1e-10_m3_C": {"with_the_phonons'_scattering": {"r²SCAN": -0.399, "PBEsol": -0.389, "RPBE": -0.477}, "equal_mean_free_paths": {"r²SCAN": -0.357, "PBEsol": -0.358, "LAK": -0.35, "HSE06": -0.375}, "equal_relaxation_times": {"r²SCAN": -0.452, "PBEsol": -0.453, "LAK": -0.444, "HSE06": -0.472}}, "transverse_magnetoresistance_at_100_T_nm_percent": {"r²SCAN": 0.027, "PBEsol": 0.027, "LAK": 0.027, "HSE06": 0.028}}, "structure_in_r²SCAN": {"conventional_cell": {"lengths_A": [6.5083, 3.9228, 7.2498], "angles_deg": [90.0, 90.0, 90.0]}, "primitive_vectors_A": [[6.5083, 0.0, 0.0], [0.0, 3.9228, 0.0], [0.0, 0.0, 7.2498]], "fractional_sites": [["Zr", 0.0081, 0.25, 0.1951], ["Zr", 0.4919, 0.75, 0.6951], ["Zr", 0.9919, 0.75, 0.8049], ["Zr", 0.5081, 0.25, 0.3049], ["Cu", 0.1718, 0.25, 0.5772], ["Cu", 0.3282, 0.75, 0.0772], ["Cu", 0.8282, 0.75, 0.4228], ["Cu", 0.6718, 0.25, 0.9228], ["Si", 0.2808, 0.25, 0.901], ["Si", 0.2192, 0.75, 0.401], ["Si", 0.7192, 0.75, 0.099], ["Si", 0.7808, 0.25, 0.599]]}, "notes_on_the_results": {"doubts": ["In HSE06 the program warned of a possible lower state, with a gap or unpaired spins, though true metals can get that warning too. None was searched for."]}, "run_times": ["r²SCAN relaxation of the crystal, with a search for lower electronic states, in our DFT code (12 atoms): 169 s on 32 vCPUs (Intel Xeon).", "r²SCAN Fermi sheets at 295 K, with their orbits in a magnetic field, in our DFT code (12 atoms): 320 s on 16 vCPUs (Intel Xeon).", "r²SCAN Fermi sheets at 0 K, with their orbits in a magnetic field, in our DFT code, 2 runs (12 atoms): 51 to 65 s each on 16 vCPUs (AMD EPYC, Intel Xeon).", "PBEsol Fermi sheets at 295 K, with their orbits in a magnetic field, in our DFT code (12 atoms): 148 s on 16 vCPUs (Intel Xeon).", "LAK Fermi sheets at 295 K, with their orbits in a magnetic field, in our DFT code (12 atoms): 166 s on 16 vCPUs (Intel Xeon).", "HSE06 Fermi sheets at 295 K, with their orbits in a magnetic field, in our DFT code (12 atoms): 227 s on 16 vCPUs (Intel Xeon).", "r²SCAN with spin–orbit coupling Fermi sheets at 295 K, with their orbits in a magnetic field, in our DFT code, in which at least one calculation stopped for want of memory: 693 s on 16 vCPUs (Intel Xeon).", "r²SCAN with spin–orbit coupling Fermi sheets at 295 K, with their orbits in a magnetic field, in our DFT code (12 atoms): 103 s on 16 vCPUs (Intel Xeon).", "r²SCAN with spin–orbit coupling Fermi sheets at 295 K, for the sum over their triangles, in our DFT code (12 atoms): 321 s on 16 vCPUs (Intel Xeon)."]}